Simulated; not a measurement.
{"formula": "YPt2Al2", "space_group": "I4/mmm", "property": "orbital make-up of the electronic states", "method": {"name": "r²SCAN, with Löwdin's projections of the states", "program": "our DFT code", "known_error": "In our tests on 61 crystals, our DFT code and VASP agreed within 0.05 eV on a centre and 1 point on a share nine times in ten, but another choice of orbitals often changes a share by 10 to 60% of itself, and typically moves a centre by 0.1 eV, or by 0.3 for an early metal's d and 0.7 for a metal's p."}, "notes": ["Our DFT code projects the states on free atoms' orbitals, made orthogonal by Löwdin's method, and our own script averages over energy, so counts and shares are approximate.", "A shell's centre is the mean energy of the middle 80% of its filled states, over all its element's atoms, and its marks are the means around their 10% and 90% points. Its count includes its share of the bonds, so a formally empty shell has one too.", "Energies are from the Fermi level, and states are counted down to −12 eV, or −17 for Y 4d and Al 3p. A shell may have gaps between its marks, so its centre is a mean and needn't be a level. Weight in a distant band can pull a mark far out, and the centre too.", "Densities of states are of both spins, and are converged to about 5%, except beside narrow peaks and in dips. Those at the Fermi level are averaged over about 0.1 eV, so beside a steep edge they take in its tail.", "The rest of the states lies in shells that aren't named, such as most elements' outer s, or in no orbital, as between the atoms. Most metals' empty p shells aren't projected on, so their neighbours' counts and shares take in part of that weight.", "The d shell of Y is wide enough to take in part of the neighbours' states, so its weight in the filled states and at the Fermi level can be too high.", "These states are calculated without spin–orbit coupling, which would split Pt 5d."], "structure": {"cell": {"a": 4.014, "c": 11.451}, "sites": [["Y", "2a", 0, 0, 0], ["Pt", "4e", 0, 0, 0.3817], ["Al", "4d", 0, 0.5, 0.25]], "relaxed_in": "r²SCAN", "starting_structure": "a calculated one from the Open Quantum Materials Database"}, "values": {"filled_shells": {"Y 4d": {"electrons_per_atom": 1.9, "centre_eV": -2.84, "lower_mark_eV": -6.0, "upper_mark_eV": -0.3}, "Pt 5d": {"electrons_per_atom": 9.0, "centre_eV": -4.08, "lower_mark_eV": -5.5, "upper_mark_eV": -2.5}, "Al 3p": {"electrons_per_atom": 2.2, "centre_eV": -4.08, "lower_mark_eV": -7.7, "upper_mark_eV": -0.6}}, "states_at_the_fermi_level_per_eV_per_atom": 0.5, "mean_states_per_eV_per_atom_in_ranges_from_the_fermi_level": {"−1.5 to 0 eV": 0.43, "−0.3 to 0 eV": 0.47, "0 to 0.3 eV": 0.55, "0 to 1.5 eV": 0.47}, "shares_at_the_fermi_level_percent": {"Al 3p": 33, "Y 4d": 28, "Pt 5d": 20, "the rest": 19}, "states_at_the_fermi_level_per_eV_per_atom_of_its_element": {"Y 4d": 0.71, "Pt 5d": 0.25, "Al 3p": 0.42}}, "ground_state": {"method": "r²SCAN", "program": "our DFT code", "energy_above_hull_meV_per_atom": 4, "magnetic_order": "none"}, "notes_on_the_results": {"notes": ["Within 1.5 eV of the Fermi level the density of states, per eV and atom and averaged over about 0.1 eV, is highest (0.57) at +0.30 eV. It stays above half of that from −2.18 to +1.43 eV, which reaches beyond those 1.5 eV. Within 1.5 eV of the Fermi level it is lowest (0.23) at the upper end of that range."]}, "run_times": {"this_property": ["Our DFT code, r²SCAN single point with density of states (5 atoms, 9×9×9 k-mesh, 17×17×17 k-mesh for the density of states): 22 s on 4 vCPUs (AMD EPYC)."]}}